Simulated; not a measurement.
{"formula": "Ca3Ni4In4", "space_group": "I-43m", "property": "surface energy and work function", "of": {"face": "(1 1 0)", "terminations": ["In, with 2 Ca at 0.53 Å beneath it as cut", "Ni, with CaNi2In2 at 1.24 Å beneath it as cut"]}, "method": {"name": "r²SCAN on a slab", "program": "dft", "known_error": "In our r²SCAN tests, work functions were 0.2 eV too low on average and up to 0.7 (37 faces of 16 crystals), and five elements' mean surface energies within 21% of measurement; compounds' are untested."}, "notes": ["The slab has no spin, so any moment that Ni would take up at the face is left out.", "The surface stress is rough: in our test on one face of a metal, it went from 0.8 to 1.9 N/m with the mesh and the thickness.", "The cut breaks 14.2 Ca–In (3.19 to 3.62 Å), 9.4 Ca–Ni (3.24 Å), 9.4 Ni–In (2.48 to 2.62 Å) and 4.7 Ca–Ca (3.87 Å) bonds per nm², for the two new faces together.", "The slab's two sides differ, so its energy and stress are their means, and any pair of numbers is in the order of the terminations.", "The slab is bare and stoichiometric. A learned potential (PET-OMat) chose its cut and starting positions, from which r²SCAN relaxed it, with its middle held. A reconstruction may have been missed, and no other thickness was tried."], "structure": {"cell": {"a": 7.738}, "sites": [["Ca", "6b", 0, 0.5, 0.5], ["Ni", "8c", 0.1134, 0.1134, 0.1134], ["In", "8c", 0.2983, 0.2983, 0.2983]], "relaxed_in": "r²SCAN", "starting_structure": "a calculated one from the Alexandria database", "slab": {"atoms": 22, "thickness_A": 10.9, "surface_cell": {"a": 6.7, "b": 6.7, "gamma": 109.5}}}, "values": {"mean_surface_energy_J_per_m2": 1.06, "work_function_eV": [3.44, 3.8], "mean_tensile_surface_stress_averaged_over_directions_N_per_m": 0.9, "outer_atoms_move_out_from_slab_middle_A": [{"In": -0.17}, {"Ni": -0.2}]}, "ground_state": {"method": "r²SCAN", "program": "dft", "energy_above_hull_meV_per_atom": 15, "magnetic_order": "none"}, "notes_on_the_results": {"notes": ["Another cut of this face gives 1.03 J/m²."]}, "run_times": {"this_property": ["The learned potential PET-OMat, first guess at the structure, which DFT may not use (11 atoms): 7 s on 4 vCPUs (AMD EPYC).", "The learned potential PET-OMat, screening and relaxations of candidate slabs, 3 runs (at most 112 atoms): from 62 s (1 face) to 3.1 min (8 faces) on 16 vCPUs, summing to 6.1 min.", "r²SCAN relaxation in a fixed cell, 6 runs (cell with vacuum): from 30 s (22 atoms, 36 k-points, 4 steps) to 3.3 min (44 atoms, 24 k-points, 4 steps) on 16 vCPUs, summing to 10 min.", "r²SCAN single point, 7 runs: from 30 s (33 atoms, 49 k-points, cell with vacuum) to 4.7 min (44 atoms, 45 k-points, cell with vacuum) on 16 vCPUs (Intel Xeon), summing to 17 min.", "r²SCAN single point, 2 runs (11 atoms): 2.8 min (833 k-points) and 3.8 min (972 k-points) on 4 vCPUs (Intel Xeon).", "Together these used 9.3 vCPU-hours.", "These runs were for 6 cuts of its faces together."]}}